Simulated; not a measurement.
{"formula": "CrAsO4", "space_group": "Imma", "property": "phonon spectrum", "method": {"name": "harmonic phonons by finite displacements in r²SCAN+U", "program": "The DFT code for the forces and phonopy 4.13 for the interpolation, with our own scripts for the force constants and sums", "known_error": "In our tests of r²SCAN on magnetic insulators, mostly with a U, the highest optical frequency at Γ, without any longitudinal shift, was typically 1% from the measured one and at worst 35% (17 crystals), and the entropy, which lacks the spins' part, up to 22% too low (4)."}, "notes": ["The force constants are from frozen waves at 5 distinct wavevectors, on a superlattice that is at least 12 Å across.", "Its magnetic state has less symmetry than its space group, as has any distortion that comes with it, which can split modes, and where it makes two kinds of one named point, the softer is listed.", "The LO–TO splitting is from Born charges and ε∞ found by perturbation theory with PBEsol+U, on the crystal as relaxed in PBEsol+U, with a U of 2.8 eV on Cr, so the longitudinal modes and the highest frequency are less sure than the rest.", "The optical frequencies at Γ are without the shift of the longitudinal modes.", "The sums over the modes are given whether or not the crystal survives to each temperature, and leave out anharmonicity, thermal expansion and the spins' part.", "The forces are those of its calculated ferrimagnetic order at 0 K.", "An instability between the calculated wavevectors could be missed, as could a weak one to a uniform strain.", "The Debye temperature is that of a Debye spectrum with the same mean frequency, and can lie far from the usual one, which rests on the sound waves.", "The dispersion's lines are in the reciprocal axes of the conventional cell, and run from Γ up to the wave that doubles the primitive cell. A point with * is interpolated, which is least sure for the lowest branches, and can make a real mode imaginary. At ζ = 0 the longitudinal modes have their shift for that direction. Only the lowest and the highest modes are listed, and … stands for the rest.", "Wavevectors q are in the reciprocal axes of the conventional cell. After ≡ comes the shortest equivalent one.", "The remaining notes are on the crystal's structure and ground state.", "A real form can lie above another if it is made at high pressure or temperature. DFT can also misrank two forms, as r²SCAN puts rutile above anatase, and hcp Co above bcc.", "In our tests on oxides, the gap in r²SCAN with a U missed measured ones by 0.5 eV on average, and was about as often too wide as too narrow.", "r²SCAN+U can choose the wrong magnetic order, or give one to a crystal that really has none."], "caution": "The crystal's structure or ground state is in some doubt; see the notes after the results.", "structure": {"cell": {"a": 10.622, "b": 13.338, "c": 6.499}, "sites": [["Cr", "4a", 0, 0, 0], ["Cr", "8g", 0.25, 0.1357, 0.25], ["As", "4e", 0, 0.25, 0.061], ["As", "8g", 0.25, 0.5742, 0.25], ["O", "8h", 0, 0.144, 0.9248], ["O", "8i", 0.1287, 0.25, 0.2199], ["O", "16j", 0.1357, 0.0184, 0.2078], ["O", "16j", 0.2146, 0.1414, 0.5452]], "relaxed_in": "r²SCAN+U (U = 1 eV on Cr)", "starting_structure": "a calculated one from the Materials Project"}, "values": {"has_imaginary_modes": false, "highest_frequency_cm-1": 989, "optical_frequencies_at_gamma_cm-1": [81, 119, 122, 125, 128, 132, 133, 141, 142, 153, 169, 182, 184, 185, 189, 193, 194, 195, 196, 199, 200, 212, 214, 220, 222, 226, 235, 246, 250, 250, 257, 261, 264, 283, 283, 288, 294, 314, 316, 317, 324, 328, 333, 338, 345, 346, 353, 358, 380, 384, 388, 395, 406, 406, 409, 412, 415, 419, 427, 433, 434, 443, 451, 454, 463, 471, 473, 482, 483, 502, 516, 526, 529, 533, 539, 542, 544, 579, 599, 602, 628, 661, 675, 678, 739, 758, 758, 760, 762, 782, 791, 809, 827, 849, 867, 881, 885, 889, 894, 896, 909, 918, 932, 936, 951], "highest_longitudinal_frequency_at_gamma_cm-1": 980, "frequencies_at_zone_boundary_cm-1": {"q = (1/2, 1/2, 0)": [63, 63, 83, 83, 107, 107, 121, 121, 127, 127, 140, 140, 163, 163, 185, 185, 188, 188, 194, 194, 198, 198, 202, 202, 212, 212, 227, 227, 236, 236, 242, 242, 254, 254, 270, 270, 276, 276, 288, 288, 299, 299, 314, 314, 337, 337, 343, 343, 353, 353, 374, 374, 393, 393, 397, 397, 402, 402, 411, 411, 421, 421, 439, 439, 449, 449, 468, 468, 476, 476, 486, 486, 503, 503, 531, 531, 535, 535, 558, 558, 592, 592, 621, 621, 677, 677, 706, 706, 760, 760, 774, 774, 796, 796, 820, 820, 868, 868, 887, 887, 895, 895, 897, 897, 926, 926, 948, 948], "q = (0, 0, 1) ≡ (0, 1, 0)": [64, 66, 71, 89, 103, 104, 105, 123, 125, 142, 151, 151, 163, 166, 168, 172, 183, 189, 189, 199, 206, 206, 207, 210, 214, 222, 224, 226, 237, 237, 242, 245, 245, 257, 265, 271, 272, 282, 284, 284, 285, 307, 309, 317, 328, 332, 342, 343, 347, 370, 371, 376, 390, 395, 396, 396, 398, 406, 414, 415, 420, 427, 444, 449, 452, 452, 457, 462, 465, 478, 479, 486, 508, 513, 527, 527, 532, 534, 546, 568, 586, 602, 618, 653, 660, 676, 677, 734, 753, 759, 761, 770, 783, 812, 831, 836, 847, 873, 882, 886, 888, 893, 898, 904, 928, 934, 940, 957], "q = (1/2, 0, 1/2)": [65, 79, 105, 115, 122, 128, 129, 130, 130, 142, 145, 150, 160, 171, 172, 181, 182, 186, 186, 197, 200, 205, 206, 208, 218, 224, 230, 240, 244, 248, 250, 253, 257, 264, 266, 270, 276, 280, 287, 288, 302, 305, 313, 315, 323, 328, 342, 342, 346, 356, 363, 375, 377, 383, 386, 392, 396, 398, 412, 412, 419, 420, 430, 433, 451, 454, 471, 471, 474, 493, 495, 498, 501, 523, 526, 530, 536, 539, 545, 557, 596, 597, 614, 614, 668, 668, 706, 706, 753, 756, 775, 775, 776, 788, 812, 829, 847, 868, 880, 890, 902, 904, 911, 917, 946, 951, 977, 980], "q = (0, 1/2, 1/2)": [81, 91, 97, 105, 112, 119, 131, 136, 139, 149, 155, 156, 158, 166, 168, 175, 180, 184, 187, 194, 198, 204, 206, 209, 221, 224, 226, 236, 246, 251, 252, 253, 256, 267, 268, 268, 271, 276, 290, 292, 300, 304, 316, 317, 326, 330, 330, 340, 359, 362, 363, 373, 375, 377, 382, 394, 402, 404, 406, 409, 417, 423, 425, 433, 443, 454, 471, 480, 485, 486, 495, 497, 511, 520, 525, 527, 532, 535, 551, 572, 589, 602, 609, 618, 668, 668, 702, 706, 753, 757, 762, 776, 779, 801, 806, 819, 862, 863, 886, 887, 901, 903, 913, 915, 944, 953, 971, 987]}, "dispersion_cm-1": {"(ζ, 0, 0)": {"ζ = 0": [0, 0, 0, 81, 119, 122, 125, 128, 132, 133, 141, 142, 155, 169, 181, 184, 185, "…", 909, 918, 932, 936, 951], "ζ = 1/2*": [50, 54, 82, 89, 107, 107, 119, 120, 126, 130, 136, 148, 168, 170, 174, "…", 905, 929, 930, 934, 955], "ζ = 1": [64, 66, 71, 89, 103, 104, 105, 123, 125, 142, 151, 151, 163, 166, 168, "…", 904, 928, 934, 940, 957]}, "(0, ζ, 0)": {"ζ = 0": [0, 0, 0, 81, 119, 122, 125, 128, 132, 133, 141, 142, 153, 169, 182, 185, 185, "…", 909, 918, 932, 951, 952], "ζ = 1/2*": [41, 44, 73, 89, 107, 113, 118, 119, 128, 132, 138, 152, 155, 171, 181, "…", 899, 921, 934, 945, 956], "ζ = 1": [64, 66, 71, 89, 103, 104, 105, 123, 125, 142, 151, 151, 163, 166, 168, "…", 904, 928, 934, 940, 957]}, "(0, 0, ζ)": {"ζ = 0": [0, 0, 0, 81, 119, 122, 125, 128, 132, 133, 141, 143, 153, 169, 181, 184, 185, "…", 918, 932, 936, 951, 980], "ζ = 1/2*": [83, 91, 100, 105, 114, 118, 120, 124, 142, 145, 147, 161, 165, 166, 168, "…", 919, 944, 955, 971, 988], "ζ = 1": [64, 66, 71, 89, 103, 104, 105, 123, 125, 142, 151, 151, 163, 166, 168, "…", 904, 928, 934, 940, 957]}}, "density_of_states": {"bin_width_cm-1": 50, "percent_of_modes": [0, 3, 7, 9, 10, 8, 7, 8, 8, 7, 6, 3, 2, 2, 1, 5, 2, 5, 4, 2]}, "mean_frequency_cm-1": 435, "mean_frequency_by_element_cm-1": {"Cr": 317, "As": 328, "O": 491}, "debye_temperature_of_the_mean_frequency_K": 835, "widest_gap_cm-1": 14, "branch_groups": [{"branches": 84, "range_cm-1": [0, 653], "kinetic_energy_percent": {"O": 61, "Cr": 21, "As": 18}}, {"branches": 4, "range_cm-1": [660, 739], "kinetic_energy_percent": {"O": 86, "As": 12}}, {"branches": 8, "range_cm-1": [753, 836], "kinetic_energy_percent": {"O": 89, "As": 10}}, {"branches": 12, "range_cm-1": [847, 989], "kinetic_energy_percent": {"O": 87, "As": 13}}], "zero_point_energy_meV_per_atom": 80.9, "vibrational_free_energy_meV_per_atom": {"50 K": 81, "100 K": 80, "200 K": 73, "298 K": 60, "600 K": -13, "1000 K": -164}, "vibrational_entropy_J_per_K_mol_atoms": {"50 K": 0.7, "100 K": 3.2, "200 K": 9.8, "298 K": 15.9, "600 K": 30.0, "1000 K": 41.8}, "isochoric_heat_capacity_J_per_K_mol_atoms": {"50 K": 1.8, "100 K": 6.1, "200 K": 13.1, "298 K": 17.3, "600 K": 22.3, "1000 K": 23.9}, "isochoric_specific_heat_at_298_K_J_per_g_K": 0.544, "mean_on_site_force_constant_N_per_m": {"Cr": 365, "As": 757, "O": 289}, "rms_displacement_along_one_axis_at_298_K_Å": {"Cr": 0.062, "As": 0.063, "O": 0.083}, "rms_displacement_along_one_axis_at_0_K_Å": {"Cr": 0.037, "As": 0.034, "O": 0.056}, "rms_displacement_by_axis_at_298_K_Å": {"Cr": {"a": 0.063, "b": 0.058, "c": 0.063}, "As": {"a": 0.069, "b": 0.058, "c": 0.061}, "O": {"a": 0.092, "b": 0.077, "c": 0.08}}}, "measured": ["Measured on CrAsO4 (phase not stated): heat capacity 119.1 J/(mol K) (298.15 K).", "Measured on CrAsO4 (phase not stated): heat capacity 119.1 J/(mol K), or 19.85 J/(K·mol of atoms) (298.15 K)."], "ground_state": {"method": "r²SCAN+U", "program": "dft", "energy_above_hull_meV_per_atom": 17, "magnetic_order": "ferrimagnetic", "kind_of_order_is_decided_in_this_method": false}, "notes_on_the_results": {"notes": ["The zone's boundary is listed only where a wave doubles the cell. The softest mode there has 40% of its kinetic energy on As, 35% on O and 25% on Cr, and moves the atoms mostly along c.", "The remaining notes are on the crystal's structure and ground state.", "The crystal lies 17 meV per atom above another structure of this formula, one from our own calculations in space group Pbcn.", "The magnetic order is undecided, since the lowest states are too close to rank with confidence.", "The gap depends on the order: in r²SCAN+U and on the same k-points, another state, with opposed spins and no net moment, has a gap that is 0.16 eV narrower."]}, "run_times": {"this_property": ["r²SCAN+U single point, 261 runs (spin-polarised): from 60 s (36 atoms, 64 k-points) to 3.0 min (72 atoms, 32 k-points) on 16 vCPUs (AMD EPYC), summing to 8.7 h.", "PBEsol+U single point (36 atoms, 24 k-points, spin-polarised): 35 s on 4 vCPUs (AMD EPYC).", "PBEsol+U single point (36 atoms, 96 k-points, spin-polarised): 45 s on 16 vCPUs (AMD EPYC).", "PBEsol+U relaxation (36 atoms, 24 k-points, spin-polarised, 5 steps): 28 s on 16 vCPUs (AMD EPYC).", "PBEsol+U single point with band energies, 2 runs (36 atoms, 96 k-points, spin-polarised): 66 s (bands at 41 k-points) and 97 s (bands at 61 k-points) on 16 vCPUs (AMD EPYC).", "PBEsol+U DFPT permittivity and Born charges with their ground state (36 atoms, 45 k-points, further k-points of its own for the field's response, spin-polarised): 3.0 min on 16 vCPUs (AMD EPYC).", "phonopy, phonon spectrum and thermal properties from given force constants (36 atoms): 13 s on 4 vCPUs (AMD EPYC).", "phonopy, phonon density of states from given force constants (36 atoms): 6 s on 4 vCPUs (AMD EPYC).", "phonopy, phonon dispersion from given force constants (36 atoms): 2 s on 4 vCPUs (AMD EPYC).", "Together these used 141 vCPU-hours."]}}